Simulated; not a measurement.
{"formula": "La2RhPd", "space_group": "Amm2", "property": "plasma frequency and Fermi velocity", "method": {"name": "r²SCAN", "program": "The DFT code and BoltzTraP2 26.3.1", "known_error": "In our tests on 28 metals, its plasma frequencies missed the measured ones by 13% in the median and were mostly too high, most of all in the magnets Fe and FeSn, at 1.7 and 2.6 times the measured."}, "notes": ["BoltzTraP2 interpolated the bands from 342 irreducible k-points. The sums over the Fermi surface are at 300 K, without spin–orbit coupling. The plasma frequency is Drude's, unscreened. All electrons are taken to have one mean free path λ, which isn't calculated. Correlations that make electrons heavier are left out."], "values": {"plasma_frequency_eV": 4.41, "rms_fermi_velocity_1e5_m_per_s": 5.66, "resistivity_times_mean_free_path_1e-16_ohm_m2": 14.7, "lowest_plasma_frequency_eV": 3.96, "highest_plasma_frequency_eV": 4.78, "resistivity_times_mean_free_path_along_best_axis_1e-16_ohm_m2": 12.7, "resistivity_times_mean_free_path_along_worst_axis_1e-16_ohm_m2": 19.0}, "structure": {"cell": {"a": 4.426, "b": 3.999, "c": 11.087}, "sites": [["La", "2a", 0, 0, 0], ["La", "2b", 0.5, 0, 0.2752], ["Rh", "2a", 0, 0, 0.7401], ["Pd", "2b", 0.5, 0, 0.5571]], "relaxed_in": "r²SCAN", "starting_structure": "a calculated one from the Open Quantum Materials Database"}, "ground_state": {"method": "r²SCAN", "program": "dft", "energy_above_hull_meV_per_atom": 15, "magnetic_order": "none"}, "notes_on_the_results": {"notes": ["The plasma frequency is 4.78 eV along a, 4.45 along b and 3.96 along c, with a root mean square of 4.41. On their own k-mesh, these sums have 0.57 states per eV and atom at the Fermi level.", "The resistivity times λ is 12.7 × 10⁻¹⁶ Ω m² along a, 13.8 along b and 19.0 along c, with a harmonic mean of 14.7.", "The remaining notes are on the crystal's structure and ground state.", "The crystal lies 15 meV per atom above another structure of this formula, one built by analogy with a form of Hf₂RhPd, in space group C2/m."]}, "run_times": {"this_property": ["r²SCAN single point with band energies, 3 runs (4 atoms, 480 k-points): from 36 s (bands at 136 k-points) to 64 s (bands at 320 k-points) on 4 vCPUs (Intel Xeon), summing to 2.4 min.", "BoltzTraP2, band interpolation and Boltzmann transport, 2 runs (4 atoms, 3 bands): 4 s (136 irreducible k-points) and 4 s (342 irreducible k-points) on 4 vCPUs (AMD EPYC).", "Together these used 10 vCPU-minutes."]}}